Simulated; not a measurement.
{"formula": "Rb3Mn2Br5Cl2", "space_group": "I4/mmm", "property": "Bader charges", "method": {"name": "r²SCAN+U+rVV10 (U = 1.7 eV on Mn), with Bader's analysis of the density", "program": "our DFT code", "known_error": "In our tests on over 100 crystals, our DFT code's and VASP's mean charges of an element differed by 0.01 e in the median, and by about 0.3 e at most, in perchlorates, where our DFT code's match a calculation with all the electrons."}, "notes": ["A Bader charge is not an oxidation state: in a salt it's usually smaller, and in an alloy it also counts how the atoms share the space.", "Our own script averages the atoms' charges, and gives any maximum of the density on a bond between two like atoms of a non-metal or metalloid to those atoms.", "The remaining notes are on the crystal's structure and ground state.", "In our tests on five chlorides and bromides, the gap in r²SCAN with a U was up to 1.5 eV too narrow.", "r²SCAN+U+rVV10 can choose the wrong magnetic order, or give one to a crystal that really has none."], "caution": "The crystal's structure or ground state is in some doubt; see the notes after the results.", "values": {"mean_charges_e": {"Rb": 0.87, "Mn": 1.38, "Br": -0.75, "Cl": -0.81}, "mean_basin_volumes_Å3": {"Rb": 29.3, "Mn": 11.8, "Br": 35.4, "Cl": 38.4}}, "structure": {"cell": {"a": 5.329, "c": 26.548}, "sites": [["Rb", "2a", 0, 0, 0], ["Rb", "4e", 0, 0, 0.1835], ["Mn", "4e", 0, 0, 0.3968], ["Br", "2b", 0, 0, 0.5], ["Br", "8g", 0, 0.5, 0.0976], ["Cl", "4e", 0, 0, 0.3041]], "relaxed_in": "r²SCAN+U+rVV10 (U = 1.7 eV on Mn)", "starting_structure": "a calculated one from the Alexandria database"}, "ground_state": {"method": "r²SCAN+U+rVV10", "program": "our DFT code", "energy_above_hull_meV_per_atom": 36, "magnetic_order": "antiferromagnetic"}, "notes_on_the_results": {"notes": ["The basins leave out 3% of the cell, where the density is under 0.001 electrons per bohr³.", "The remaining notes are on the crystal's structure and ground state.", "In rougher runs, whose k-points may differ, another magnetic order lies only 1.6 meV per Mn above the one that is given, and has a gap in r²SCAN+U+rVV10 that is about 0.3 eV narrower."]}, "run_times": {"this_property": ["Our DFT code, r²SCAN+U+rVV10 single point with Bader charges (24 atoms, 75 k-points, spin-polarised): 51 s on 16 vCPUs (Intel Xeon)."]}}